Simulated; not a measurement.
{"formula": "InSb", "space_group": "F-43m", "property": "a dopant's or impurity's charge states, levels and formation energy", "of": {"defect": "interstitial Mg"}, "series": ["Guests between the atoms in InSb (F-43m)", "Mg between the atoms in different crystals"], "results": {"r²SCAN+rVV10": {"method": {"name": "r²SCAN+rVV10 supercell at one k-point, searched from several starting structures in PBEsol, corrected for its size, and set against HSE06's band edges, with the energies of the states that are stable or nearly so from a larger supercell of 128 atoms at four k-points", "program": "VASP 6.6.1 for the supercells and the alignment of the band edges, and our DFT code for the host's permittivities, gap in HSE06 and competing phases, with our own scripts for the search, the relaxations and the size correction", "known_error": "As it's run here, against 10 measured levels of interstitials (all in Si or Ge), this method was 0.08 eV off on average, or 7% of the gap (18% at worst), where guessing mid-gap is 27% off. Any that it didn't find in the gap (2) count as at its edge. That passed our mark. For impurities of all sorts it missed our pass mark in Ge, since it lacked over a fifth of the levels and it often mistook the change from one guest to another: 29 levels were 24% of the gap off on average, and mostly too high. The tests of the method as it's run here weren't blind: the calculation, and our rules for which values count, were refined after results on those cases had been seen, though nothing was fitted to them. Formation energies were checked only for 8 interstitial 3d metals in Si, and were 0.43 eV (16%) from measured ones on average, and mostly too low.", "formation_energies": "They are VASP's, all lowered by 0.05 eV, which is our DFT code's difference from it on single points at a charge of +2, each with its own elements. That is because VASP's PAW files here are lighter."}, "values": {"host_band_gap_in_HSE06_eV": 0.36, "stable_charges": [2, 1, 0], "transition_levels": [{"charges": "+2/+1", "rests_on": "a hydrogen-like model with r²SCAN's band mass", "above_valence_band_eV": 0.35, "below_conduction_band_eV": 0.01, "kind": "shallow donor"}, {"charges": "+1/0", "rests_on": "a hydrogen-like model with r²SCAN's band mass", "above_valence_band_eV": 0.36, "below_conduction_band_eV": 0.0, "kind": "shallow donor"}], "formation_energy_with_fermi_level_at_valence_band_top_eV": {"+2": 0.17, "+1": 0.53, "0": 0.88}, "formation_energy_with_fermi_level_in_mid_gap_eV": 0.53, "growth_for_these_energies": {"favours_the_defect": "most", "chemical_potentials_from_elements_at_0_K_eV": {"Mg": -0.55}, "in_equilibrium_with": ["elemental In", "solid Mg₃Sb₂ from the Materials Project"]}}, "bader_charges": {"method": "Bader's partition of r²SCAN+rVV10's density in our DFT code, on VASP's structures and spins, in units of e. They are usually much smaller than formal charges.", "by_the_cell's_charge": {"+2": {"guest": 1.59, "nearest_neighbours": [{"element": "In", "count": 6, "mean_charge": 0.5, "in_the_perfect_crystal": 0.53}, {"element": "Sb", "count": 4, "mean_charge": -0.8, "in_the_perfect_crystal": -0.53}]}}}, "second_code": {"method": "Our DFT code repeated the stable states in r²SCAN+rVV10 as single points on VASP's structures and spins, with its own PAW files and its own energies of the elements. It then searched each for a lower electronic state, with the spin free and the atoms held. The structures, the band edges, any change in a larger supercell and any hydrogen-like estimate are taken from the first calculation, so those aren't checked.", "formation_energy_from_the_elements_in_mid_gap": {"VASP_eV": 0.04, "dft_eV": -0.01}, "search_by_charge": {"+2": "It found no state more than 0.05 eV lower."}}}, "HSE06": {"method": {"name": "HSE06 supercell at one k-point, with the atoms relaxed from where r²SCAN+rVV10 left them after a search in PBEsol, and corrected for its size, with r²SCAN+rVV10's changes of energy in a larger supercell of 128 atoms at four k-points", "program": "Our DFT code, after the semilocal runs in VASP 6.6.1, with our own scripts for the search, the relaxations and the size correction", "known_error": "As it's run here, against 9 measured levels of interstitials (all in Si or Ge), this method was 0.13 eV off on average, or 12% of the gap (28% at worst), where guessing mid-gap is 26% off. Any that it didn't find in the gap (2) count as at its edge. That missed our pass mark, since it lacked over a fifth of the levels. It gave no value for 1 more. For impurities of all sorts it missed our pass mark in Ge, since it lacked over a fifth of the levels and it often mistook the change from one guest to another: 30 levels were 24% of the gap off on average, and mostly too high. The tests of the method as it's run here weren't blind: the calculation, and our rules for which values count, were refined after results on those cases had been seen, though nothing was fitted to them."}, "values": {"host_band_gap_eV": 0.36, "stable_charges": [2, 1, 0], "transition_levels": [{"charges": "+2/+1", "rests_on": "a hydrogen-like model with r²SCAN's band mass", "above_valence_band_eV": 0.36, "below_conduction_band_eV": 0.0, "kind": "shallow donor"}, {"charges": "+1/0", "rests_on": "a hydrogen-like model with r²SCAN's band mass", "above_valence_band_eV": 0.36, "below_conduction_band_eV": 0.0, "kind": "shallow donor"}]}}, "DD-RSH-CAM": {"method": {"name": "DD-RSH-CAM supercell at one k-point, with the atoms relaxed from where r²SCAN+rVV10 left them after a search in PBEsol, and corrected for its size, with r²SCAN+rVV10's changes of energy in a larger supercell of 128 atoms at four k-points", "program": "Our DFT code, after the semilocal runs in VASP 6.6.1, with our own scripts for the search, the relaxations and the size correction", "known_error": "As it's run here, against 9 measured levels of interstitials (all in Si or Ge), this method was 0.23 eV off on average, or 20% of the gap (54% at worst), and mostly too high, where guessing mid-gap is 26% off. Any that it didn't find in the gap (2) count as at its edge. That missed our pass mark, since it lacked over a fifth of the levels. It gave no value for 1 more. For impurities of all sorts it missed our pass mark in Ge, since it lacked over a fifth of the levels and it often mistook the change from one guest to another: 30 levels were 23% of the gap off on average, and mostly too high. The tests of the method as it's run here weren't blind: the calculation, and our rules for which values count, were refined after results on those cases had been seen, though nothing was fitted to them."}, "values": {"host_band_gap_eV": 0.44, "stable_charges": [2, 1, 0], "transition_levels": [{"charges": "+2/+1", "rests_on": "a hydrogen-like model with r²SCAN's band mass", "above_valence_band_eV": 0.44, "below_conduction_band_eV": 0.0, "kind": "shallow donor"}, {"charges": "+1/0", "rests_on": "a hydrogen-like model with r²SCAN's band mass", "above_valence_band_eV": 0.44, "below_conduction_band_eV": 0.0, "kind": "shallow donor"}]}}}, "agreement": "The functionals r²SCAN+rVV10, HSE06 and DD-RSH-CAM agree that this defect can turn positive (a donor level), and that it is stable at a charge of +2, +1 and 0. A level counts here however deep it is, and needn't dope the crystal. Of the levels that can be compared, (+2/+1) differs most: r²SCAN+rVV10, HSE06 and DD-RSH-CAM make it shallow by the same hydrogen-like model, and differ by 3% of the gap. These results aren't independent: the hybrids start from r²SCAN+rVV10's structures and spins, or from each other's, and try no other charge, and r²SCAN+rVV10 takes HSE06's band edges.", "formation_energy_from_the_elements_in_mid_gap": {"about": "The guest comes from its element at 0 K, and any atom that it replaces returns to its own, so no compound limits their chemical potentials. The Fermi level is in the middle of HSE06's gap, and each method has its own lowest charge there. The elements have r²SCAN's structures and magnetic orders in each method, but for weak moments and moves worth under 0.05 eV, and any change that r²SCAN found in a larger supercell is added in each. Unless it's noted otherwise, the r²SCAN and rev-vdW-DF2 values are VASP's, shifted by our DFT code's difference from it on single points in r²SCAN. The HSE06 value comes from the same code and supercells as its levels, with no dispersion forces. The rev-vdW-DF2 value comes from single points in VASP on r²SCAN's structures and spins, at each charge within 0.5 eV of the lowest in r²SCAN. HSE06's and rev-vdW-DF2's formation energies haven't been checked against measurements.", "r²SCAN+rVV10": {"program": "VASP, shifted towards our DFT code", "charge": 2, "energy_eV": -0.01}, "HSE06": {"program": "our DFT code", "charge": 2, "energy_eV": 0.15, "by_charge_with_fermi_level_at_valence_band_top_eV": {"+2": -0.21}}, "rev-vdW-DF2": {"program": "VASP, shifted towards our DFT code", "charge": 2, "energy_eV": 0.06}, "agreement": {"on_the_sign": "too near zero to tell", "spread_eV": 0.16}}, "explaining_quantities": {"about": "These are for the first supercell, and the charges that came out stable, except those whose energy is only an estimate. Each functional relaxes from the last one's structure, and stops once it's predicted to gain under 8 meV more (16 in r²SCAN, after its first step), so distances may be a few hundredths of an Å off its own minimum, or still the last one's. One k-point can split bonds that should be equal, by as much as 6% for a soft centre in a narrow gap, and so a splitting of that size doesn't show a real distortion. A guest's move off its site may be false too. Orbitals are Kohn–Sham ones at the supercell's one k-point, which misses the band edges, and count from that functional's own valence-band top with no correction for the cell's charge, so they aren't transition levels. The nearest atoms needn't all be bonded.", "host_band_edges_on_r²SCAN+rVV10's_structure_with_the_mean_potentials_aligned": {"r²SCAN+rVV10": {"valence_band_top_eV": 0.0, "conduction_band_bottom_eV": 0.11}, "HSE06": {"valence_band_top_eV": -0.2, "conduction_band_bottom_eV": 0.16}}, "host_static_permittivity_in_HSE06_principal_values": [16.0, 16.0, 16.0], "r²SCAN+rVV10": {"moments_and_shares": "within VASP's atomic spheres", "by_charge": {"+2": {"no_atom_moved_in_this_functional": true, "nearest_atoms_Å": {"Sb": [2.86, 2.88, 2.88, 2.9], "In": [3.32, 3.33, 3.34, 3.35, 3.36, 3.36]}, "largest_move_of_a_host_atom_Å": 0.14, "the_cell's_moment_μB": 0, "highest_filled_orbital": {"eV": -0.17, "percent_on_the_guest": 0}, "lowest_empty_orbital": {"eV": 0.9, "percent_on_the_guest": 11}}}}, "HSE06": {"moments_and_shares": "Hirshfeld's and Voronoi's, in our DFT code", "by_charge": {"+2": {"no_atom_moved_in_this_functional": true, "nearest_atoms_Å": {"Sb": [2.86, 2.88, 2.88, 2.9], "In": [3.32, 3.33, 3.34, 3.35, 3.36, 3.36]}, "largest_move_of_a_host_atom_Å": 0.14, "the_cell's_moment_μB": 0, "highest_filled_orbital": {"eV": -0.23, "percent_on_the_guest": 0}, "lowest_empty_orbital": {"eV": 1.19, "percent_on_the_guest": 18}}}}, "DD-RSH-CAM": {"moments_and_shares": "Hirshfeld's and Voronoi's, in our DFT code", "by_charge": {"+2": {"no_atom_moved_in_this_functional": true, "nearest_atoms_Å": {"Sb": [2.86, 2.88, 2.88, 2.9], "In": [3.32, 3.33, 3.34, 3.35, 3.36, 3.36]}, "largest_move_of_a_host_atom_Å": 0.14, "the_cell's_moment_μB": 0, "highest_filled_orbital": {"eV": -0.21, "percent_on_the_guest": 0}, "lowest_empty_orbital": {"eV": 1.17, "percent_on_the_guest": 18}}}}}, "structure": {"host": {"relaxed_in": "r²SCAN+rVV10", "relaxed_by": "our DFT code", "cell": {"a": 6.521}, "sites": [["In", "4a", 0, 0, 0], ["Sb", "4c", 0.25, 0.25, 0.25]], "starting_structure": "a measured one from the Crystallography Open Database"}, "defect_in_r²SCAN+rVV10": {"supercell_vectors_Å": [[9.781, 0.0, -9.781], [0.0, 9.781, -9.781], [9.781, 9.781, 0.0]], "the_16_nearest_atoms_from_the_guest_by_charge_Å": {"+2": [["Sb", -1.65, 1.65, 1.65], ["Sb", 1.67, 1.64, -1.68], ["Sb", 1.67, -1.67, 1.65], ["Sb", -1.65, -1.69, -1.68], ["In", -3.32, -0.01, -0.02], ["In", 0.01, 3.33, -0.01], ["In", 0.02, 0.0, 3.34], ["In", 3.35, 0.0, -0.01], ["In", 0.01, -3.36, 0.0], ["In", 0.01, -0.02, -3.36], ["Sb", -4.88, -1.66, 1.63], ["Sb", -1.63, -1.65, 4.89], ["Sb", -4.89, 1.64, -1.66], ["Sb", 1.66, 4.89, 1.64], ["Sb", -1.64, 4.89, -1.66], ["Sb", 1.67, 1.65, 4.9]]}}}, "notes": {"on all the methods": ["Charges from +2 to −2 were calculated, in a supercell of 54 atoms whose images lie 13.8 Å apart. There, at one mean-value k-point, away from Γ, VASP relaxed 32 defect structures with PBEsol, and then, with r²SCAN+rVV10, the best at each charge that the defect held. A relaxation stops, often at its first step in the second functional, once it is predicted to gain under 4 meV more in the first or 8 meV in the second (16 after its first step), and that gain is counted. One that runs out of steps may have up to 50 meV left. The size correction (after Kumagai and Oba) uses a static permittivity of 16.0, from our DFT code's perturbation theory with HSE06. That permittivity may not be converged. Of the structures in PBEsol, 12 began from random places, at a charge of +2. Where PBEsol left other forms near the best there, the lowest few were relaxed in r²SCAN+rVV10 too. Last, three in PBEsol began from the best structure of a nearby charge. That stage found no clearly lower state that is counted.", "At a charge of +2, it has 4 Sb at 2.86 to 2.90 Å and 6 In at 3.32 to 3.36 Å.", "Only its likeliest places and some random ones were calculated, so a lower one may have been missed.", "A guest that takes a host atom's site, and leaves that atom between the others, can count as this defect too, but the search often misses such forms. The values aren't compared with those of the two as separate defects, which may cost less.", "With so narrow a gap in r²SCAN the bands are far from parabolic, so the band mass is rough, and so is a shallow level's depth.", "Only the nearest neighbours are listed, so longer bonds may be left out.", "Every value leaves out spin–orbit coupling.", "The host was relaxed with its symmetry kept. On a coarser k-mesh that both codes took, VASP's gap with the supercell's PAW files differs from our DFT code's in HSE06 by +0.021 eV (+5.8%), and in DD-RSH-CAM by +0.098 eV (+22.5%). The conduction-band bottom is set by our DFT code's gap, so depths below it from VASP's cells would change by as much against VASP's own.", "DD-RSH-CAM's share of exact exchange comes from the electronic permittivity in HSE06, since r²SCAN nearly closes the gap, and wasn't made self-consistent. Fitted to the screening in the random-phase approximation on r²SCAN's bands, its inverse range is 1.12 Å⁻¹.", "Spin–orbit coupling closes the host's gap in r²SCAN, or nearly does, and may invert its bands, so that gap's change may understate how far the edges move.", "The search can still miss a lower structure. In 91 settled defects of a random sample, twelve further random starting structures at each charge that they held lowered the least energy at some Fermi level by over 0.1 eV in 11, in r²SCAN's first supercell. The median of those falls was 0.4 eV (17% of the gap), and the largest 1.9 eV. Counting unstable charges too, 27 of 424 states fell by over 0.1 eV. This record's values include no such further random structures.", "To scale any error here, 0.1 eV is 28% of this crystal's gap in HSE06. The tests and other runs of ours that the methods' notes cite mostly used earlier builds of the programs."], "on r²SCAN+rVV10": ["Aligned by the mean electrostatic potential, HSE06's valence-band top lies 0.20 eV below r²SCAN+rVV10's, and its conduction-band bottom 0.05 eV above r²SCAN+rVV10's, whose gap is 0.11 eV with the supercell's settings. Spin–orbit coupling is left out, and may narrow that gap by up to a few tenths of an eV. Unless it is said below, a deep level stays put while those edges move, so its depth changes by that edge's shift.", "With r²SCAN+rVV10, VASP also relaxed the states that are stable or nearly so in a larger supercell, of 128 atoms whose images lie 18.4 Å apart, and corrected them likewise. That changed their energies by −0.01 eV at +2. In that cell they and the perfect crystal were last relaxed with four k-points in place of one, which by itself changed their energies by up to 0.01 eV. The results include those changes, while the structures are the first cell's. Any other charge takes the change of the nearest one that was repeated. Counting from the valence-band top, the first cell alone gave (+2/+1) shallow, under 0.01 eV from the conduction-band bottom by a hydrogen-like model; (+1/0) shallow, under 0.01 eV from the conduction-band bottom by a hydrogen-like model.", "The level (+2/+1) is shallow: no deeper state of its electron was found by a search that began in PBEsol, and a hydrogen-like model with a calculated band mass of 0.045 free-electron masses binds it by under 0.01 eV. The level (+1/0) is shallow: no deeper state of its electron was found by a search that began in PBEsol, and a hydrogen-like model with a calculated band mass of 0.045 free-electron masses binds it by under 0.01 eV.", "From its element at 0 K, whatever else that would form, it costs 0.55 eV less.", "With the Fermi level at the valence-band top, the formation energy is 3.70 eV at a charge of −1 and 5.27 eV at −2. By these runs those charges are never stable, and in a larger cell the defect may not keep them.", "The chemical potentials rest on energies at 0 K in r²SCAN+rVV10, by our DFT code, of the elements, the host and any competing phases, each relaxed within its symmetry and searched for lower magnetic states in small cells. Those phases were picked from lists of known and predicted crystals by earlier calculations and learned potentials' estimates, so one may have been missed. Unmeasured cells that seem to be only the host with a little of the guest weren't counted."], "on HSE06": ["Our DFT code then relaxed the perfect cell and six of the defect's structures in HSE06, on the same lattice but without dispersion forces. The perfect cell's atoms hardly moved. The valence-band top is the perfect cell's highest level, moved by HSE06's step from its k-point to the true top, and the gap of 0.4 eV is HSE06's by our DFT code. Spin–orbit coupling is left out, and may narrow that gap by up to a few tenths of an eV.", "At each structure's end our DFT code searched for a lower electronic state, with the net spin free. The atoms were held in that search, so it can miss a state that is lower only once they have moved. For the states that count it found none more than 0.03 eV lower.", "With r²SCAN+rVV10, VASP also relaxed the states that are stable or nearly so in a larger supercell, of 128 atoms whose images lie 18.4 Å apart, and corrected them likewise. That changed their energies by −0.01 eV at +2. In that cell they and the perfect crystal were last relaxed with four k-points in place of one, which by itself changed their energies by up to 0.01 eV. HSE06 wasn't run in that cell, and its energies at those charges are given the same changes. Any other charge takes the change of the nearest one that was repeated.", "As the Fermi level rises through the gap, the defect's charge goes from +2 to +1, then 0. (+2/+1) is shallow: no deeper state of its electron was found, and a hydrogen-like model with a calculated band mass of 0.045 free-electron masses binds it by under 0.01 eV. (+1/0) is shallow: no deeper state of its electron was found, and a hydrogen-like model with a calculated band mass of 0.045 free-electron masses binds it by under 0.01 eV. No negative state was found to be stable in the gap.", "Counting from the valence-band top, the study from r²SCAN+rVV10's energies, in the same gap, has (+2/+1) shallow, under 0.01 eV from the conduction-band bottom by a hydrogen-like model; (+1/0) shallow, under 0.01 eV from the conduction-band bottom by a hydrogen-like model.", "The defect's own relaxation in HSE06 gained 0.00 eV at +2, 0.00 eV at +1, 0.02 eV at 0, 0.02 eV at −1 and 0.01 eV at −2.", "A shallow level's depth isn't the hybrid's own, since the model takes the mass and permittivity that the study in r²SCAN used."], "on DD-RSH-CAM": ["Our DFT code then relaxed the perfect cell and six of the defect's structures in DD-RSH-CAM, on the same lattice but without dispersion forces. The perfect cell's atoms hardly moved. The valence-band top is the perfect cell's highest level, moved by DD-RSH-CAM's step from its k-point to the true top, and the gap of 0.4 eV is DD-RSH-CAM's by our DFT code. Spin–orbit coupling is left out, and may narrow that gap by up to a few tenths of an eV. DD-RSH-CAM's share of exact exchange falls from 100% at short range to 7% at long range, which is the inverse of the crystal's electronic permittivity, and is half way between at 0.4 Å.", "At each structure's end our DFT code searched for a lower electronic state, with the net spin free. The atoms were held in that search, so it can miss a state that is lower only once they have moved. For the states that count it found none more than 0.03 eV lower.", "With r²SCAN+rVV10, VASP also relaxed the states that are stable or nearly so in a larger supercell, of 128 atoms whose images lie 18.4 Å apart, and corrected them likewise. That changed their energies by −0.01 eV at +2. In that cell they and the perfect crystal were last relaxed with four k-points in place of one, which by itself changed their energies by up to 0.01 eV. DD-RSH-CAM wasn't run in that cell, and its energies at those charges are given the same changes. Any other charge takes the change of the nearest one that was repeated.", "As the Fermi level rises through the gap, the defect's charge goes from +2 to +1, then 0. (+2/+1) is shallow: no deeper state of its electron was found, and a hydrogen-like model with a calculated band mass of 0.045 free-electron masses binds it by under 0.01 eV. (+1/0) is shallow: no deeper state of its electron was found, and a hydrogen-like model with a calculated band mass of 0.045 free-electron masses binds it by under 0.01 eV. No negative state was found to be stable in the gap.", "Counting from the valence-band top, the study from r²SCAN+rVV10's energies, in HSE06's gap of 0.4 eV, has (+2/+1) shallow, under 0.01 eV from the conduction-band bottom by a hydrogen-like model; (+1/0) shallow, under 0.01 eV from the conduction-band bottom by a hydrogen-like model.", "The defect's own relaxation in DD-RSH-CAM gained 0.00 eV at +2, 0.00 eV at +1, 0.01 eV at 0, 0.01 eV at −1 and 0.00 eV at −2.", "These further numbers aren't settled. Another state at a charge of +1 isn't counted, since a carrier has a wide orbital, which in so small a cell gains too much by exchange with itself. If it is counted, then by DD-RSH-CAM's own states, at +2, +1, 0, −1 and −2, (+2/+1) lies 0.37 eV inside the conduction band. The energy of so spread an electron depends on the cell. At its one k-point, the perfect crystal's lowest empty level lies 1.13 eV above the conduction-band bottom, and the electron gains up to 0.11 eV by exchange with itself.", "A shallow level's depth isn't the hybrid's own, since the model takes the mass and permittivity that the study in r²SCAN used."]}, "run_times": ["HSE06 single point, with a search for lower states, in our DFT code (54 atoms): 195 s on 8 vCPUs (AMD EPYC).", "HSE06 relaxation, with a search for lower states, in our DFT code, 7 runs (54 to 55 atoms): 96 to 2,378 s each on 8 vCPUs (AMD EPYC, Intel Xeon).", "HSE06 band edges of the host in our DFT code (2 atoms): 6 s on 16 vCPUs (AMD EPYC).", "DD-RSH-CAM single point, with a search for lower states, in our DFT code (54 atoms): 255 s on 8 vCPUs (AMD EPYC).", "DD-RSH-CAM relaxation, with a search for lower states, in our DFT code, 7 runs (54 to 55 atoms): 141 to 1,654 s each on 8 vCPUs (AMD EPYC, Intel Xeon).", "DD-RSH-CAM band edges of the host in our DFT code (2 atoms): 6 s on 16 vCPUs (AMD EPYC).", "HSE06 single point of a reference in our DFT code (2 atoms): 17 s on 8 vCPUs (AMD EPYC).", "r²SCAN+rVV10 single point, with a search for lower states, in our DFT code, 2 runs (54 to 55 atoms): 46 to 73 s each on 8 vCPUs (AMD EPYC, Intel Xeon).", "r²SCAN+rVV10 single point of a reference in our DFT code (2 atoms): 5 s on 8 vCPUs (Intel Xeon)."]}